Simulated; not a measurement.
{"formula": "Ag3PO4", "space_group": "P-43n", "property": "vacancy", "of": {"defect": "Ag vacancy", "charge": 0}, "method": {"name": "r²SCAN supercell, relaxed in a fixed cell", "program": "dft", "known_error": "In 25 pure metals the vacancy's energy was 0.3 eV from the measured one on average and up to 1.1 eV off, and five vacancies other than O's in compounds with a gap were 0.2 to 1.1 eV too low; no alloy or metallic compound was checked, and of magnetic compounds only two oxides, whose O vacancies were 0.3 and 0.9 eV too high."}, "notes": ["It is in a supercell of 64 atoms that repeats every 10.4 Å.", "In the compound the chemical potential of Ag is at most its element's, and wherever it is lower, the vacancy costs less by as much.", "This functional tends to spread holes that may really be localised, with a distortion and a deep level, and no starting structure was made to localise one.", "Only the neutral defect was calculated, though in a crystal with a gap a charged one may cost less.", "The remaining notes are on the crystal's structure and ground state.", "A real form can lie above another if it is made at high pressure or temperature. DFT can also misrank two forms, as r²SCAN puts rutile above anatase, and hcp Co above bcc.", "r²SCAN puts Cu's and Ag's filled d levels too high, so such a compound's gap is typically 0.8 to 1.5 eV too narrow, and can close."], "caution": "Some of these results are doubtful; see the notes after them.", "structure": {"cell": {"a": 6.019}, "sites": [["Ag", "6c", 0.25, 0.5, 0], ["P", "2a", 0, 0, 0], ["O", "8e", 0.1488, 0.1488, 0.1488]], "relaxed_in": "r²SCAN", "starting_structure": "a measured one from the Crystallography Open Database"}, "values": {"formation_energy_with_its_atom_put_in_its_element_eV": 0.6, "the_same_with_no_atom_moved_eV": 0.9, "element_as": "fcc Ag (space group Fm-3m)", "change_of_net_moment_muB": null}, "ground_state": {"method": "r²SCAN", "program": "dft", "energy_above_hull_meV_per_atom": 12, "magnetic_order": "none"}, "notes_on_the_results": {"notes": ["Relaxing moves the nearest atoms: 4 O by 0.11 Å outwards on average.", "It has no moment in this cell, where both spins share an odd number of electrons equally, though a lone vacancy would have at least one unpaired. The crystal's gap in r²SCAN is 0.59 eV, and the vacancy leaves 1.0 holes in the valence band or near it. Electrons or holes crowd the band of so small a cell, and an estimate of that, 0.04 eV, has been taken off the energy.", "A learned potential (PET-OMat) finds the crystal itself ready to distort, which may be its own error, so DFT started from the undistorted crystal. Other minima weren't looked for, and one may be lower.", "The remaining notes are on the crystal's structure and ground state.", "The crystal lies 12 meV per atom above another structure of this formula, one built by analogy with a form of Ag₃VO₄, in space group C2/c."]}, "run_times": {"this_property": ["The learned potential PET-OMat, relaxations of a supercell with a vacancy (63 atoms, 1 defect position): 1.9 min on 16 vCPUs (AMD EPYC).", "r²SCAN relaxation in a fixed cell, 2 runs (3×3×3 k-mesh): 33 s (64 atoms, 6 steps) and 60 s (63 atoms, 7 steps) on 16 vCPUs.", "r²SCAN single point, 5 runs: from 20 s (63 atoms, 3×3×3 k-mesh) to 51 s (63 atoms, 3×3×3 k-mesh, spin-polarised) on 16 vCPUs (AMD EPYC), summing to 3.5 min.", "r²SCAN single point (16 atoms, 108 k-points): 7 s on 4 vCPUs (AMD EPYC).", "Together these used 1.9 vCPU-hours.", "Its runs, timed or not, include those on the perfect crystal, but not any shared ones behind its element's energy."]}}